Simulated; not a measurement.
{"formula": "Er3CuGeS7", "space_group": "P6_3", "property": "Bader charges", "method": {"name": "r²SCAN, with Bader's analysis of the density", "program": "our DFT code", "known_error": "In our tests on ten compounds of lanthanides with 4f in the core, our DFT code's charge on the lanthanide was 0.03 to 0.08 e higher than VASP's, and no other element's differed by more."}, "notes": ["Sites are numbered by element in the order of the structure's list, and are given only where an element's atoms differ by 0.05 e or more.", "A Bader charge is not an oxidation state: in a salt it's usually smaller, and in an alloy it also counts how the atoms share the space.", "Our own script averages the atoms' charges, and gives any maximum of the density on a bond between two like atoms of a non-metal or metalloid to those atoms.", "The remaining notes are on the crystal's structure and ground state.", "Er is calculated as trivalent, with its 4f electrons held in the core, so their moment and levels are left out. Its PAW file is pslibrary's, regenerated with an added f projector that was set by agreement with VASP.", "r²SCAN puts Cu's and Ag's filled d levels too high, so such a compound's gap is typically 0.6 to 1.1 eV too narrow, and can close."], "values": {"mean_charges_e": {"Er": 1.99, "Cu": 0.38, "Ge": 1.43, "S": -1.11}, "charges_of_unlike_sites_e": {"S1": -1.05, "S2": -1.04, "S3": -1.2}, "mean_basin_volumes_Å3": {"Er": 14.9, "Cu": 12.8, "Ge": 11.7, "S": 24.4}}, "structure": {"cell": {"a": 9.706, "c": 5.886}, "sites": [["Er", "6c", 0.1407, 0.3593, 0], ["Cu", "2a", 0, 0, 0.086], ["Ge", "2b", "1/3", "2/3", 0.4199], ["S", "2b", "1/3", "2/3", 0.7938], ["S", "6c", 0.0961, 0.5735, 0.2586], ["S", "6c", 0.1068, 0.2609, 0.5589]], "relaxed_in": "r²SCAN", "starting_structure": "a calculated one from the Materials Project"}, "ground_state": {"method": "r²SCAN", "program": "our DFT code", "energy_above_hull_meV_per_atom": 0, "magnetic_order_without_4f_moments": "none"}, "run_times": {"this_property": ["Our DFT code, r²SCAN single point with Bader charges (24 atoms, 112 k-points): 38 s on 16 vCPUs (Intel Xeon)."]}}